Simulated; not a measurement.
{"formula": "BaMoO4", "space_group": "I4_1/a", "property": "a first look at the phonon spectrum and its stability", "method": {"name": "harmonic phonons in a learned potential, starting from the crystal as relaxed in r²SCAN", "program": "the learned potential PET-OMat", "settings": {"potential": "PET-OMat"}, "run_in": "PET-OMat", "by_quantity": ["standard entropy: PET-OMat, harmonic, on a structure that the potential relaxed and DFT didn't, at 298 K", "heat capacity: PET-OMat, harmonic, at constant volume, on a structure that the potential relaxed and DFT didn't, at 298 K", "highest phonon at Γ without LO–TO splitting: PET-OMat, harmonic, on a structure that the potential relaxed and DFT didn't"], "in_general": "The potential, and not DFT, relaxes the crystal. Force constants come from moving each atom in a supercell. A potential has no electric fields or spins, so the LO–TO splitting is missing. In PET-MAD, 14 of 217 non-magnetic crystals known at room temperature have imaginary modes, and nine in ten of the stable ones' entropies lie within 8% of measured ones (CRC Handbook; Robie and Hemingway, 1995). The potential gives the forces, and no DFT is run. Our own scripts relax the crystal, and find the force constants and frequencies at the calculated wavevectors. phonopy interpolates, and the scripts sum over its modes."}, "notes": ["Dispersion: every mode's frequency in cm⁻¹ along three lines from Γ, in the reciprocal axes of the conventional cell, up to the wave that doubles the primitive cell. A point with * is interpolated."], "values": {"has_no_imaginary_phonon_by_a_learned_potential": true, "lowest_optical_phonon_at_Γ_(negative_if_imaginary)_by_a_learned_potential_in_cm⁻¹": 75, "highest_phonon_at_Γ_without_the_LO_shift_by_a_learned_potential_in_cm⁻¹": 823, "lowest_phonon_among_the_waves_that_double_the_cell_(negative_if_imaginary)_by_a_learned_potential_in_cm⁻¹": 47, "most_imaginary_phonon_(negative_or_0_if_there_is_none)_by_a_learned_potential_in_cm⁻¹": 0, "top_of_the_phonon_spectrum_by_a_learned_potential_in_cm⁻¹": 842, "mean_phonon_frequency_by_a_learned_potential_in_cm⁻¹": 317, "ratio_of_the_lowest_phonon_gap's_upper_edge_to_its_lower_(1_if_there_is_no_gap)_by_a_learned_potential": 1.37, "zero-point_energy_by_a_learned_potential_in_meV_per_atom": 59.0, "vibrational_entropy_at_298_K_by_a_learned_potential_in_J/(K·mol_of_atoms)": 26.6, "harmonic_heat_capacity_at_298_K_by_a_learned_potential_in_J/(K·mol_of_atoms)": 19.8}, "structure": {"origin_choice": 2, "cell": {"a": 5.615, "c": 12.761}, "sites": [["Ba", "4a", 0, 0.25, 0.125], ["Mo", "4b", 0, 0.25, 0.625], ["O", "16f", 0.1209, 0.0177, 0.7025]], "relaxed_in": "r²SCAN", "starting_structure": "a measured one from the Crystallography Open Database"}, "notes_on_the_results": {"notes": ["Harmonic phonons in the learned potential PET-OMat, which learned PBE, from moving each atom in a supercell at least 11 Å across. The potential itself relaxed the crystal, to 17.42 Å³ per atom, and every value here is for that structure, which DFT didn't relax. The potential has no electric fields, so a polar insulator's LO–TO splitting is missing, and the top of its spectrum may be too low. PET-OMat learned the oxides and fluorides of Mo with a Hubbard U.", "Stability: no mode is imaginary at the wavevectors that were calculated, and the interpolation finds none between them, though it can miss a weak instability to a uniform strain.", "At Γ the optical modes are at 75 (×2), 76, 97 (×2), 99 (×2), 114, 119, 130 (×2), 140, 178 (×2), 194, 268, 301 (×2), 307, 308, 333, 340 (×2), 353, 357, 734 (×2), 737, 749 (×2), 780, 817 and 823 cm⁻¹. The whole spectrum's top is 842 cm⁻¹.", "On the zone's boundary, where a wave doubles the cell, the lowest mode at each point is 47 cm⁻¹ at q = (0, 0, 1), 55 cm⁻¹ at q = (1/2, 0, 1/2) and 55 cm⁻¹ at q = (1/2, 1/2, 0). The softest has 47% of its kinetic energy on Ba, 29% on Mo and 24% on O, and moves the atoms mostly perpendicular to c. Here q is in the reciprocal axes of the conventional cell.", "Branches, with each element's share of their kinetic energy: 18 from 0 to 194 cm⁻¹ (45% O, 33% Ba, 22% Mo); 10 from 266 to 367 cm⁻¹ (92% O); 8 from 725 to 842 cm⁻¹ (84% O, 16% Mo). The widest gap between them spans 358 cm⁻¹. The lowest gap runs from 194 to 266 cm⁻¹, and the frequency of its upper edge is 1.37 times that of its lower edge.", "The mean frequency is 317 cm⁻¹. By element it is 90 for Ba, 269 for Mo and 386 for O. At 298 K the root-mean-square displacement along one axis, averaged over all directions, is 0.102 Å for Ba, 0.097 Å for Mo and 0.129 Å for O.", "The zero-point energy is 59.0 meV per atom, and the vibrational free energy, with it, is 17 meV per atom at 298 K, −93 at 600 K and −293 at 1000 K. At 298 K the entropy is 26.6 and the heat capacity at constant volume 19.8 J/(K·mol of atoms), which is 79% of 3R. These leave out anharmonicity, thermal expansion and any part of the electrons or spins.", "Along (ζ, 0, 0), ζ = 0: 0 (×3), 75 (×2), 76, 97 (×2), 99 (×2), 114, 119, 130 (×2), 140, 178 (×2), 194, 268, 301 (×2), 307, 308, 333, 340 (×2), 353, 357, 734 (×2), 737, 749 (×2), 780, 817, 823; ζ = 1/2*: 60, 63, 63, 67, 79, 84, 99, 102, 104, 106, 114, 125, 142, 144, 160, 167, 171, 187, 278, 294, 301, 312, 314, 327, 339, 344, 346, 354, 733, 737, 749, 756, 769, 818, 822, 841; ζ = 1: 47 (×2), 60 (×2), 87 (×2), 89 (×2), 105 (×2), 118 (×2), 135 (×2), 158 (×2), 169 (×2), 298 (×2), 308 (×2), 322 (×2), 346 (×2), 350 (×2), 727 (×2), 755 (×2), 807 (×2), 828 (×2).", "Along (ζ, ζ, 0), ζ = 0: as above; ζ = 1/4*: 42, 46, 65, 68, 76, 78, 95, 96, 101, 104, 119 (×2), 137, 149, 155, 168, 176, 188, 267, 292, 299, 313, 318, 325, 332, 343, 346, 366, 733, 742, 754, 757, 765, 785, 818, 832; ζ = 1/2: 55 (×2), 67 (×2), 86 (×2), 89 (×2), 112 (×2), 118 (×2), 140 (×2), 161 (×2), 172 (×2), 280 (×2), 303 (×2), 332 (×2), 334 (×2), 357 (×2), 743 (×2), 761 (×2), 789 (×2), 822 (×2).", "Along (0, 0, ζ), ζ = 0: as above; ζ = 1/2*: 30 (×2), 54, 69 (×2), 90, 92 (×2), 102 (×2), 113, 122, 133 (×2), 143, 173 (×2), 181, 282, 301 (×2), 314, 315, 326, 342 (×2), 352, 354, 730 (×2), 753 (×2), 771, 788, 822, 832; ζ = 1: 47 (×2), 60 (×2), 87 (×2), 89 (×2), 105 (×2), 118 (×2), 135 (×2), 158 (×2), 169 (×2), 298 (×2), 308 (×2), 322 (×2), 346 (×2), 350 (×2), 727 (×2), 755 (×2), 807 (×2), 828 (×2)."]}, "run_times": {"this_calculation": ["The learned potential PET-OMat, relaxation, and finite-displacement phonons in a supercell (96 atoms, 72 displacements): 30 s on 4 vCPUs (AMD EPYC).", "phonopy, phonon spectrum and thermal properties from given force constants (12 atoms): 3 s on 4 vCPUs (Intel Xeon).", "phonopy, phonon dispersion from given force constants (12 atoms): 2 s on 4 vCPUs (Intel Xeon).", "Together these used 2.3 vCPU-minutes."]}}